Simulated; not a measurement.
{"material": "amorphous SiO₂/largely crystalline HfO₂ with an oxide layer of 75% Ta and 25% Mo", "family": "dipole layers between amorphous silica and largely crystalline hafnia", "design": {"dopant": "Mo", "codopant": "Ta", "share": 75}, "added_cations_1e14_per_cm2": {"Mo": 1.81, "Ta": 5.44}, "method": "Learned potentials made this structure. NEP89 quenched the two films, and PET-MAD relaxed them, and then, with every mass set to 25 u, melted the middle of the stack at 5000 K, held it at 3200 K for 4.5 ps, cooled it to 1400 K in 9 ps and then to 100 K, and relaxed it. r²SCAN at 500 eV (PAW, Γ point, dipole correction) then relaxed it for up to 12 steps, towards 0.12 eV/Å. Atoms tagged 0 stayed where the potentials put them, and those tagged 2 moved as one body. The undoped stacks' and crystalline oxides' values were calculated beforehand in the DFT code, with the same PAW files. A threshold shift is the vacuum step of a blank, which is the same stack with a layer of HfO₂, less this stack's.", "check_against_measurements": "This method missed its check: for six elements, differences between mean shifts were 0.32 V off, where 0.25 was allowed and predicting no change gives 0.44. That supports a large change's direction, and not its size. The other quantities are unchecked. No measured shift was compared for Mo.", "limits": "There is no silicon channel, gate metal or fixed charge, and the layer was put at the interface by hand. The potentials have no explicit long-range electrostatics. PET-MAD's energies favour large dipoles more than r²SCAN's do, so it probably exaggerates differences between layers. The slab's free faces can set its gap. The melt's height is fixed by an assumed volume for each oxide, which the added thickness mostly repeats.", "note": "This is one small glass. Its step scatters from glass to glass by 0.6 to 1.2 V, depending on the layer, so only the mean of many is a prediction. A state's shares are as the DFT code divides it among the atoms, and another division would give other shares.", "zero_of_the_shifts": "The blank only adds HfO₂ to HfO₂, which should shift nothing, yet its vacuum step lies 0.26 ± 0.05 V from that of the stack with no layer, for an unknown cause. So the zero of these shifts is unsure by about that much, and those from the blank were mostly more negative than the measured ones.", "threshold_shift_of_all_cells_V": {"mean": -0.332, "standard_error": 0.071, "cells": 123, "mean_from_the_stack_with_no_layer": -0.061}, "r2SCAN": {"vacuum_step_hafnia_less_silica_eV": -1.089, "slab_gap_eV": 2.715, "highest_filled_state_shares": {"O": 0.95, "Si": 0.0, "Hf": 0.04, "Ta": 0.0, "Mo": 0.01}, "lowest_empty_state_shares": {"O": 0.38, "Si": 0.01, "Hf": 0.03, "Ta": 0.01, "Mo": 0.58}, "threshold_shift_V": -0.766, "largest_force_left_eV_per_angstrom": 0.106, "dopants": {"Mo": {"effective_coordination_number": 3.6, "oxygen_bond_angstrom": 1.78, "share_of_its_oxygens_on_Si": 0.12, "share_of_its_oxygens_on_Hf": 0.38}, "Ta": {"effective_coordination_number": 4.94, "oxygen_bond_angstrom": 1.94, "share_of_its_oxygens_on_Si": 0.31, "share_of_its_oxygens_on_Hf": 0.62}}, "Si_O_Si_bridges": 43, "oxygens_on_one_Si": 10, "O_O_bonds": 0}, "structure_from_the_learned_potentials": {"cell_angstrom": [10.5, 10.5, 30.0], "elements": "O O O O O O O O O O Si O O Si O Si O Si Si Si O O Si O Si Si O O O O O O O O O Si Si Si Si O O O O Si Si Si Si O O O O O O Si O Si Si Si O Si Si O O O Si O O O O O O O Hf O O Hf O O O Hf Hf O Hf O Hf Hf Hf Hf O Hf O O Hf O O O Hf Hf Hf O O O O O O O O O O O O Hf Hf O Hf Hf O O O Hf O O Hf O O O O O Hf O O O O O O Hf O O Hf O O O O Hf O O Ta Mo Ta O O Mo O O O O O O Ta Ta O O O O O O Ta O O Ta O O O", "tags": "00000010100110011001011100111000000101111111001101010010101110101011111111121122221111221121212211222221111222121122121111112121212212212211222211111111111111111111111111111", "positions_angstrom": [[5.554, 1.892, 6.234], [6.562, 4.452, 5.726], [10.26, 9.547, 7.671], [0.335, 1.472, 8.79], [4.855, 10.169, 7.598], [3.696, 0.195, 5.258], [8.297, 4.453, 12.203], [0.95, 10.071, 5.344], [0.739, 8.4, 12.294], [6.982, 8.707, 7.699], [5.445, 3.518, 6.528], [5.038, 5.8, 12.417], [4.596, 0.805, 11.569], [2.313, 3.588, 6.162], [0.058, 5.784, 7.937], [3.656, 6.87, 9.628], [7.103, 7.11, 14.381], [0.138, 5.9, 6.322], [1.889, 1.726, 8.394], [3.614, 6.626, 12.535], [4.656, 7.613, 8.504], [2.157, 6.757, 9.041], [10.112, 7.248, 11.967], [7.97, 3.722, 9.615], [2.177, 0.62, 5.718], [10.296, 10.442, 9.0], [5.946, 3.569, 11.285], [2.429, 5.497, 12.41], [2.078, 0.332, 11.968], [8.821, 9.131, 5.641], [3.919, 3.954, 6.07], [5.776, 3.847, 8.118], [0.394, 7.495, 5.973], [2.238, 0.575, 7.326], [6.264, 9.827, 5.458], [5.603, 10.05, 11.476], [7.304, 8.705, 6.086], [3.094, 1.39, 11.252], [0.792, 5.921, 9.4], [10.102, 6.096, 13.087], [8.797, 0.123, 9.625], [6.484, 5.759, 10.102], [3.581, 7.553, 11.145], [1.773, 4.16, 11.748], [7.601, 5.665, 6.168], [6.919, 4.729, 8.922], [8.568, 0.525, 11.174], [7.239, 10.261, 11.744], [7.612, 5.646, 7.79], [4.064, 5.306, 10.012], [9.173, 5.46, 5.722], [9.901, 0.178, 11.987], [2.057, 3.175, 7.709], [10.387, 9.056, 6.129], [0.769, 9.682, 10.039], [5.102, 0.3, 6.114], [5.334, 5.057, 11.026], [5.566, 8.991, 8.464], [1.192, 4.555, 10.255], [0.795, 9.894, 11.657], [7.601, 3.459, 11.176], [7.103, 7.134, 5.631], [8.637, 7.975, 12.077], [1.957, 2.213, 5.295], [6.74, 5.759, 15.211], [1.336, 4.87, 5.812], [5.627, 9.468, 9.987], [8.087, 9.938, 14.293], [2.854, 2.926, 11.751], [10.328, 6.735, 10.435], [2.868, 1.476, 9.652], [8.165, 2.016, 11.493], [3.171, 6.476, 20.001], [9.652, 5.246, 18.461], [7.95, 7.109, 21.152], [1.379, 7.346, 23.21], [8.482, 1.813, 21.038], [6.497, 0.824, 18.532], [8.379, 5.98, 24.686], [10.13, 4.681, 24.315], [4.882, 2.097, 23.213], [4.882, 5.978, 24.682], [10.483, 5.744, 20.395], [8.942, 4.559, 20.88], [0.589, 5.677, 16.898], [3.206, 9.89, 17.608], [6.628, 9.93, 24.312], [6.632, 4.684, 24.313], [7.972, 1.37, 16.571], [6.532, 1.199, 20.445], [6.628, 8.457, 22.92], [1.382, 7.27, 21.042], [1.378, 2.095, 23.214], [1.761, 4.749, 20.392], [1.378, 8.786, 24.735], [8.377, 0.728, 24.689], [3.068, 3.176, 20.366], [10.343, 1.084, 20.51], [10.127, 9.932, 24.313], [3.13, 3.207, 22.928], [10.13, 3.207, 22.927], [8.376, 8.787, 24.732], [4.883, 3.537, 24.739], [3.04, 8.654, 19.48], [6.447, 3.347, 19.788], [4.858, 7.293, 21.024], [9.72, 7.588, 19.462], [4.876, 0.728, 24.685], [10.13, 8.457, 22.923], [3.129, 8.458, 22.923], [3.05, 0.815, 19.107], [8.379, 7.345, 23.208], [6.566, 8.283, 20.335], [7.283, 8.347, 18.303], [4.878, 7.346, 23.208], [3.13, 4.681, 24.315], [1.385, 9.256, 17.615], [1.38, 5.976, 24.683], [7.714, 9.94, 20.278], [7.096, 4.949, 20.898], [7.472, 4.418, 14.641], [9.94, 10.255, 19.055], [8.089, 10.214, 18.174], [5.536, 8.975, 12.7], [8.38, 3.538, 24.739], [5.137, 5.599, 15.37], [10.127, 5.928, 22.727], [5.222, 9.908, 20.659], [8.38, 2.095, 23.214], [4.595, 1.91, 21.108], [1.379, 3.535, 24.742], [3.122, 0.679, 22.728], [4.368, 4.786, 20.298], [3.129, 5.93, 22.728], [10.125, 0.679, 22.729], [3.297, 10.366, 20.806], [4.879, 8.786, 24.736], [6.626, 0.68, 22.728], [5.311, 4.448, 18.38], [1.579, 1.981, 21.202], [1.376, 0.727, 24.687], [6.631, 5.93, 22.725], [6.632, 3.208, 22.925], [3.128, 9.933, 24.313], [0.334, 1.666, 16.367], [4.1, 6.102, 17.927], [7.369, 8.651, 13.299], [9.757, 0.637, 15.362], [1.879, 2.295, 17.508], [6.152, 3.399, 16.798], [1.678, 3.989, 16.842], [7.165, 2.59, 15.524], [9.608, 7.173, 16.721], [0.387, 10.43, 14.336], [8.948, 2.384, 14.447], [1.195, 9.91, 20.762], [10.071, 4.799, 15.388], [7.23, 5.915, 16.738], [0.849, 8.612, 19.329], [9.576, 4.312, 13.677], [9.346, 9.845, 16.522], [6.724, 5.916, 19.197], [0.694, 2.234, 18.958], [1.433, 6.688, 18.673], [2.907, 1.005, 16.531], [6.082, 1.772, 14.544], [3.825, 6.905, 15.904], [3.621, 7.314, 13.985], [4.3, 8.589, 16.514], [8.423, 6.7, 17.999], [0.568, 3.627, 12.727], [2.028, 6.664, 15.969], [3.563, 3.206, 18.421]]}, "structure_after_r2SCAN": {"cell_angstrom": [10.5, 10.5, 30.0], "elements": "O O O O O O O O O O Si O O Si O Si O Si Si Si O O Si O Si Si O O O O O O O O O Si Si Si Si O O O O Si Si Si Si O O O O O O Si O Si Si Si O Si Si O O O Si O O O O O O O Hf O O Hf O O O Hf Hf O Hf O Hf Hf Hf Hf O Hf O O Hf O O O Hf Hf Hf O O O O O O O O O O O O Hf Hf O Hf Hf O O O Hf O O Hf O O O O O Hf O O O O O O Hf O O Hf O O O O Hf O O Ta Mo Ta O O Mo O O O O O O Ta Ta O O O O O O Ta O O Ta O O O", "tags": "00000010100110011001011100111000000101111111001101010010101110101011111111121122221111221121212211222221111222121122121111112121212212212211222211111111111111111111111111111", "positions_angstrom": [[5.554, 1.892, 6.234], [6.562, 4.452, 5.726], [10.26, 9.547, 7.671], [0.335, 1.472, 8.79], [4.855, 10.169, 7.598], [3.696, 0.195, 5.258], [8.299, 4.545, 12.18], [0.95, 10.071, 5.344], [0.758, 8.483, 12.296], [6.982, 8.707, 7.699], [5.445, 3.518, 6.528], [5.051, 5.869, 12.409], [4.614, 0.876, 11.529], [2.313, 3.588, 6.162], [0.058, 5.784, 7.937], [3.652, 6.88, 9.615], [7.072, 7.312, 14.473], [0.138, 5.9, 6.322], [1.889, 1.726, 8.394], [3.624, 6.695, 12.503], [4.656, 7.613, 8.504], [2.157, 6.767, 9.022], [10.117, 7.36, 11.936], [7.978, 3.739, 9.616], [2.177, 0.62, 5.718], [10.296, 10.442, 9.0], [5.965, 3.613, 11.305], [2.449, 5.558, 12.41], [2.099, 0.395, 11.954], [8.821, 9.131, 5.641], [3.919, 3.954, 6.07], [5.776, 3.847, 8.118], [0.394, 7.495, 5.973], [2.238, 0.575, 7.326], [6.264, 9.827, 5.458], [5.61, 10.113, 11.453], [7.304, 8.705, 6.086], [3.108, 1.456, 11.241], [0.781, 5.966, 9.399], [10.126, 6.207, 13.044], [8.797, 0.14, 9.614], [6.488, 5.776, 10.09], [3.584, 7.598, 11.107], [1.773, 4.228, 11.764], [7.601, 5.665, 6.168], [6.919, 4.729, 8.922], [8.582, 0.587, 11.152], [7.241, 10.348, 11.716], [7.612, 5.646, 7.79], [4.067, 5.326, 10.025], [9.173, 5.46, 5.722], [9.921, 0.24, 11.952], [2.057, 3.175, 7.709], [10.387, 9.056, 6.129], [0.789, 9.707, 10.033], [5.102, 0.3, 6.114], [5.344, 5.096, 11.032], [5.566, 8.991, 8.464], [1.163, 4.616, 10.281], [0.82, 9.962, 11.645], [7.62, 3.512, 11.185], [7.103, 7.134, 5.631], [8.646, 8.08, 12.083], [1.957, 2.213, 5.295], [6.654, 5.952, 15.25], [1.336, 4.87, 5.812], [5.641, 9.486, 9.984], [8.121, 10.104, 14.261], [2.846, 2.987, 11.735], [10.333, 6.834, 10.407], [2.875, 1.508, 9.644], [8.215, 2.081, 11.494], [3.177, 6.937, 19.856], [9.658, 5.694, 18.362], [8.023, 7.623, 21.005], [1.404, 7.857, 23.044], [8.505, 2.297, 20.854], [6.483, 1.23, 18.392], [8.403, 6.491, 24.52], [10.154, 5.192, 24.149], [4.906, 2.608, 23.047], [4.906, 6.488, 24.516], [10.495, 6.248, 20.272], [8.925, 5.068, 20.75], [0.524, 6.065, 16.757], [3.239, 10.336, 17.434], [6.652, 10.44, 24.146], [6.656, 5.195, 24.147], [7.957, 1.597, 16.429], [6.546, 1.67, 20.277], [6.652, 8.968, 22.754], [1.371, 7.785, 20.881], [1.403, 2.606, 23.048], [1.773, 5.242, 20.256], [1.402, 9.297, 24.569], [8.402, 1.239, 24.524], [3.072, 3.644, 20.131], [10.383, 1.58, 20.353], [10.152, 10.442, 24.147], [3.155, 3.718, 22.763], [10.154, 3.718, 22.761], [8.401, 9.298, 24.566], [4.907, 4.048, 24.574], [3.054, 9.13, 19.318], [6.479, 3.836, 19.565], [4.856, 7.771, 20.883], [9.702, 8.082, 19.223], [4.9, 1.239, 24.519], [10.154, 8.968, 22.757], [3.154, 8.969, 22.757], [3.093, 1.295, 18.922], [8.403, 7.856, 23.042], [6.577, 8.733, 20.215], [7.267, 8.765, 18.146], [4.903, 7.856, 23.042], [3.155, 5.192, 24.149], [1.411, 9.723, 17.468], [1.404, 6.487, 24.518], [7.727, 10.392, 20.129], [7.075, 5.395, 20.771], [7.4, 4.649, 14.612], [9.962, 10.756, 18.919], [8.096, 10.615, 18.054], [5.55, 9.074, 12.702], [8.405, 4.049, 24.574], [5.047, 5.827, 15.443], [10.151, 6.439, 22.562], [5.236, 10.384, 20.529], [8.404, 2.605, 23.049], [4.61, 2.416, 20.923], [1.403, 4.046, 24.577], [3.146, 1.19, 22.563], [4.384, 5.241, 20.091], [3.154, 6.441, 22.563], [10.149, 1.19, 22.564], [3.315, 10.86, 20.644], [4.903, 9.296, 24.57], [6.651, 1.19, 22.563], [5.38, 4.931, 18.156], [1.62, 2.459, 21.045], [1.401, 1.238, 24.521], [6.655, 6.44, 22.559], [6.656, 3.719, 22.76], [3.152, 10.443, 24.147], [0.339, 2.053, 16.269], [4.055, 6.587, 17.823], [7.393, 8.796, 13.31], [9.79, 0.949, 15.31], [1.948, 2.763, 17.307], [6.056, 3.557, 16.662], [1.718, 4.451, 16.619], [7.082, 2.812, 15.399], [9.403, 7.436, 16.462], [0.423, 10.75, 14.284], [8.912, 2.599, 14.352], [1.221, 10.406, 20.597], [9.994, 5.004, 15.376], [7.086, 6.022, 16.831], [0.857, 9.095, 19.169], [9.573, 4.455, 13.659], [9.424, 10.15, 16.472], [6.684, 6.464, 19.152], [0.822, 2.749, 18.802], [1.394, 7.139, 18.542], [2.933, 1.436, 16.339], [6.029, 1.986, 14.392], [3.748, 7.26, 15.852], [3.61, 7.461, 13.903], [4.249, 8.981, 16.319], [8.372, 7.091, 17.901], [0.583, 3.722, 12.771], [1.931, 7.157, 15.892], [3.616, 3.7, 18.193]]}, "run_times": ["melt and quench of 2 cells with the learned potential PET-MAD, 64 runs (173 atoms): 2,261 to 5,002 s each on 4 vCPUs (AMD EPYC, Intel Xeon).", "r²SCAN relaxation, 128 runs (173 atoms): 143 to 1,154 s each on 16 vCPUs (AMD EPYC, Intel Xeon).", "HSE06 single point, 4 runs (173 atoms): 465 to 1,065 s each on 16 vCPUs (AMD EPYC, Intel Xeon)."]}